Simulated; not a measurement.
{"formula": "Zn3(AsO4)2·8H2O", "space_group": "C2/m", "property": "electronic permittivity and Born charges", "method": {"name": "HSE06 perturbation theory, with the ions held, on the structure from r²SCAN+rVV10", "program": "dft", "known_error": "In our tests of HSE06 on 19 crystals without moments, the electronic permittivity was typically 2% from the measured one, and at worst 35% too low, but no tested crystal was molecular or hydrogen-bonded."}, "notes": ["The indices and the reflectance, at normal incidence, hold well below the gap and above the vibrations, and the polarisability is by Clausius and Mossotti's relation. A single permittivity is a mean over directions, and the single index and the reflectance follow from the mean electronic permittivity. The principal indices are listed lowest first, and the birefringence is their spread.", "Tensors have x along a and y in the plane of a and b, and a Born tensor is that of the atom at its site's listed position, with a row for each direction of the field. An element's sites are numbered in the structure's order.", "The structure's stability wasn't tested in HSE06.", "The remaining notes are on the crystal's structure and ground state.", "The gap in r²SCAN+rVV10 is typically 20 to 30% too narrow, by our tests."], "caution": "The crystal's structure or ground state is in some doubt; see the notes after the results.", "values": {"electronic_permittivity": 2.7, "refractive_index": 1.64, "principal_refractive_indices": [1.621, 1.637, 1.675], "birefringence": 0.054, "reflectance_below_the_gap": 0.059, "electronic_polarisability_Å3_per_formula_unit": 26.2, "electronic_permittivity_tensor": [[2.69, 0, 0.04], [0, 2.63, 0], [0.04, 0, 2.79]], "born_charges_e": [{"site": "Zn1", "mean": 2.29, "tensor": [[2.54, 0, 0.38], [0, 1.99, 0], [0.16, 0, 2.36]]}, {"site": "Zn2", "mean": 2.32, "tensor": [[2.24, 0, -0.18], [0, 2.13, 0], [-0.19, 0, 2.58]]}, {"site": "H1", "mean": 0.61, "tensor": [[0.63, 0.24, 0.1], [0.35, 0.85, 0.13], [0.1, 0.1, 0.35]]}, {"site": "H2", "mean": 0.67, "tensor": [[0.5, -0.31, -0.42], [-0.17, 0.6, 0.34], [-0.27, 0.39, 0.9]]}, {"site": "H3", "mean": 0.6, "tensor": [[0.37, 0, 0.1], [-0.04, 0.72, 0.42], [0.06, 0.34, 0.71]]}, {"site": "H4", "mean": 0.67, "tensor": [[0.75, -0.03, 0.5], [-0.16, 0.38, -0.13], [0.52, -0.04, 0.89]]}, {"site": "As", "mean": 3.26, "tensor": [[3.61, 0, 0.13], [0, 2.82, 0], [0.11, 0, 3.37]]}, {"site": "O1", "mean": -1.81, "tensor": [[-2.44, 0, 0.07], [0, -1.19, 0], [0.01, 0, -1.79]]}, {"site": "O2", "mean": -1.71, "tensor": [[-1.45, 0, -0.47], [0, -1.22, 0], [-0.43, 0, -2.47]]}, {"site": "O3", "mean": -1.33, "tensor": [[-1.29, 0.06, -0.05], [0.2, -1.23, 0.08], [-0.12, -0.04, -1.46]]}, {"site": "O4", "mean": -1.15, "tensor": [[-0.9, -0.03, -0.16], [-0.02, -1.45, -0.09], [-0.16, -0.07, -1.09]]}, {"site": "O5", "mean": -1.68, "tensor": [[-1.67, -0.2, 0.06], [-0.16, -1.63, 0.18], [0.08, 0.3, -1.74]]}]}, "measured": ["Measured: refractive index 1.638 (koettigite, at 589 nm)."], "structure": {"cell": {"a": 10.18, "b": 13.063, "c": 4.724, "beta": 105.2}, "sites": [["Zn", "2a", 0, 0, 0], ["Zn", "4g", 0, 0.3816, 0], ["H", "8j", 0.0346, 0.2132, 0.2813], ["H", "8j", 0.1224, 0.083, 0.64], ["H", "8j", 0.1261, 0.2965, 0.4869], ["H", "8j", 0.1879, 0.1322, 0.9509], ["As", "4i", 0.315, 0, 0.3742], ["O", "4i", 0.1474, 0, 0.3804], ["O", "4i", 0.4063, 0, 0.7279], ["O", "8j", 0.0992, 0.1176, 0.8077], ["O", "8j", 0.1003, 0.2684, 0.2865], ["O", "8j", 0.159, 0.3895, 0.7901]], "relaxed_in": "r²SCAN+rVV10", "starting_structure": "a measured one from the Crystallography Open Database"}, "ground_state": {"method": "r²SCAN+rVV10", "program": "dft", "energy_above_hull_meV_per_atom": 0, "magnetic_order": "none"}, "notes_on_the_results": {"notes": ["Light that passes straight through the layers has indices of 1.637 and 1.675, which differ by 0.038.", "The remaining notes are on the crystal's structure and ground state.", "Learned potentials relaxed some other structures of this formula and put them higher, and DFT didn't calculate them, so one may still be lower."]}, "run_times": {"this_property": ["HSE06 single point (37 atoms, 12 k-points): 8 s on 16 vCPUs (AMD EPYC).", "HSE06 DFPT permittivity and Born charges with their ground state (37 atoms, 12 k-points, further k-points of its own for the field's response): 2.5 min on 16 vCPUs (Intel Xeon).", "Together these used 42 vCPU-minutes."]}}